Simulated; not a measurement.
{"formula": "La3BS6", "space_group": "Cmc2_1", "property": "effective masses", "method": {"name": "r²SCAN without spin–orbit coupling or phonons, as the bare bands' conductivity masses, averaged over each edge's carriers at 300 K", "program": "The DFT code and BoltzTraP2 26.3.1", "known_error": "In our tests against HSE06 with spin–orbit coupling, r²SCAN's mean masses were 8% off for the electrons of 12 semiconductors and 13% off for the holes of nine, which were mostly too light."}, "notes": ["A carrier's mass is the harmonic mean over directions.", "The distance to the next band is the least at one k-point, among the states within 0.1 eV of the edge.", "Coordinates of k are in the reciprocal axes of the conventional cell.", "The remaining notes are on the crystal's structure and ground state.", "The gap in r²SCAN is typically 20 to 30% too narrow, by our tests."], "values": {"electron_mass_mₑ": 1.3, "electron_masses_by_direction_mₑ": {"along a": 0.69, "along b": 2.0, "along c": 2.2}, "electron_density_of_states_mass_mₑ": 2.1, "effective_density_of_conduction_states_at_300_K_per_cm3": 7.4e+19, "conduction_bottom_at": "near k = (0, 1, 0.2)", "distance_to_the_next_conduction_band_eV": 0.23, "hole_mass_mₑ": 1.0, "hole_masses_by_direction_mₑ": {"along c": 0.43, "along b": 3.2, "along a": 4.2}, "hole_density_of_states_mass_mₑ": 1.6, "effective_density_of_valence_states_at_300_K_per_cm3": 5.3e+19, "valence_top_at": "zone-boundary point k = (0, 1, 0)", "distance_to_the_next_valence_band_eV": 0.1}, "structure": {"cell": {"a": 11.072, "b": 13.703, "c": 6.537}, "sites": [["La", "4a", 0, 0.108, 0], ["La", "8b", 0.1845, 0.3962, 0.0666], ["B", "4a", 0, 0.3071, 0.622], ["S", "4a", 0, 0.2939, 0.3214], ["S", "4a", 0, 0.4431, 0.7262], ["S", "8b", 0.1431, 0.2472, 0.744], ["S", "8b", 0.1597, 0.0192, 0.2869]], "relaxed_in": "r²SCAN", "starting_structure": "a calculated one from the Alexandria database"}, "ground_state": {"method": "r²SCAN", "program": "dft", "energy_above_hull_meV_per_atom": 78, "magnetic_order": "none"}, "run_times": {"this_property": ["r²SCAN single point with band energies, 6 runs (20 atoms, 24 k-points): from 12 s (bands at 27 k-points) to 74 s (bands at 320 k-points) on 16 vCPUs (AMD EPYC), summing to 4.4 min.", "r²SCAN single point with band energies (20 atoms, 24 k-points, bands at 1 k-point): 16 s on 4 vCPUs (AMD EPYC).", "BoltzTraP2, band interpolation and Boltzmann transport (20 atoms, 6 bands, 554 irreducible k-points): 11 s on 4 vCPUs (AMD EPYC).", "Together these used 72 vCPU-minutes."]}}